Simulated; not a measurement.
{"formula": "Sc6MgMn2", "space_group": "Immm", "property": "magnetic ground state among collinear orders", "method": {"name": "r²SCAN", "program": "dft", "known_error": "On metals of V to Ni other than oxides and halides in our tests, it told rightly whether a magnet has a net moment or is an antiferromagnet in 82 of 96, made strong magnets' net moments 14% too large on average, and gave moments to 13 of 22 that have no magnetic order. Its competing phases and elements may have used any of our builds. Put on one zero, their energies agreed within 0.13 meV per atom in nine of ten, but about one magnetic run in fifty ended in another state."}, "notes": ["The moments are spins alone, and a site's is that within a sphere whose radius is about 0.4 of its atom's shortest bond.", "A label such as Sc1 counts that element's sites, in the structure's order.", "Plain r²SCAN's moments in the antiferromagnetic metals that we tested were about right where the measured ones are large, but 1 to 2 μB too high where those are about 2 μB or less. Plain r²SCAN also gives moments, small or large, to many metals that have no magnetic order."], "caution": "Some of these results are doubtful; see the notes after them.", "structure": {"cell": {"a": 9.415, "b": 8.977, "c": 9.528}, "sites": [["Sc", "8l", 0, 0.2107, 0.2476], ["Sc", "8m", 0.2902, 0, 0.3142], ["Sc", "8n", 0.2743, 0.187, 0], ["Mg", "2a", 0, 0, 0], ["Mg", "2c", 0.5, 0.5, 0], ["Mn", "4g", 0, 0.3558, 0], ["Mn", "4j", 0.5, 0, 0.1204]], "relaxed_in": "r²SCAN", "starting_structure": "a calculated one from the Alexandria database"}, "values": {"magnetic_order": "antiferromagnetic", "kind_of_order_is_decided_in_this_method": false, "net_moment_μB_per_formula_unit": 0.0, "site_moments_μB": {"Sc1": [0.35, -0.35, 0.23, -0.23], "Sc2": [0.31, -0.31], "Sc3": [0.16, -0.16], "Mn1": [3.42, -3.42], "Mn2": [3.13, -3.13]}, "list_of_orders": [{"order": "parallel spins", "energy_meV_per_magnetic_atom": 0}, {"order": "spins opposed in none of the Mn2–Mn2 pairs at 2.48 Å, none of the Mn1–Mn1 pairs at 2.57 Å, half of the Mn1–Mn2 pairs at 5.75 Å and none of the Mn1–Mn1 pairs at 6.33 Å", "energy_meV_per_magnetic_atom": 4.0}, {"order": "spins opposed in none of the Mn2–Mn2 pairs at 2.48 Å, none of the Mn1–Mn1 pairs at 2.57 Å, all of the Mn1–Mn2 pairs at 5.75 Å and none of the Mn1–Mn1 pairs at 6.33 Å", "energy_meV_per_magnetic_atom": 13.2}, {"order": "spins opposed in all of the Mn2–Mn2 pairs at 2.48 Å, none of the Mn1–Mn1 pairs at 2.57 Å, half of the Mn1–Mn2 pairs at 5.75 Å and none of the Mn1–Mn1 pairs at 6.33 Å", "energy_meV_per_magnetic_atom": 28}, {"order": "the ground state's order (spins opposed in all of the Mn2–Mn2 pairs at 2.48 Å, none of the Mn1–Mn1 pairs at 2.57 Å, half of the Mn1–Mn2 pairs at 5.75 Å and all of the Mn1–Mn1 pairs at 6.33 Å)", "energy_meV_per_magnetic_atom": 29}]}, "ground_state": {"method": "r²SCAN", "program": "dft", "energy_above_hull_meV_per_atom": 72}, "notes_on_the_results": {"notes": ["By their coarse meshes of k-points, the list's energies can be several meV off.", "The magnetic order is undecided, since the lowest states are too close to rank with confidence. One of them has a net moment of 3.6 μB per formula unit, and the values are for another. Spins are opposed in all of the Mn2–Mn2 pairs at 2.29 Å and in none of the Mn1–Mn1 pairs at 2.59 Å.", "No state is clearly lower than this one, of those found from 19 collinear starts. The list's distances and energies, per Mn, are from rougher runs with fewer k-points, on the structure relaxed from parallel spins. With the two compared states relaxed and with the full k-points, this state lies 3.8 meV per Mn below parallel spins. The list leaves out further states, from +22 up.", "In its magnetic order, a distortion strains the crystal by up to 0.3% and shifts atoms by up to 0.07 Å, which is averaged out in the structure that is given."]}}